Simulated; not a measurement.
{"formula": "K2PuSnS4", "space_group": "P2/m", "property": "relaxed structure and formation energy", "method": {"name": "r²SCAN+rVV10", "program": "dft", "known_error": "On compounds of Pa to Cm in our tests, with or without rVV10, it missed over 50 measured formation enthalpies by 0.07 to 0.08 eV per atom and 147 volumes by 2.2% on average."}, "notes": ["A learned potential took the relaxation's first steps, and DFT finished it. No distortion of lower symmetry was looked for, except any that an order of spins or orbitals brings, so the crystal may be unstable against one.", "The values with spin–orbit coupling rest on a further run, with no atom moved and the spins started along c. All the others leave it out. With Pa to Cm we haven't tested the coupling's effect on the formation energy against measurement, and it can differ much between functionals and between programs.", "The hull is built from a list of measured and predicted phases of these elements, in the same method. Most of those were relaxed by a learned potential and then loosely by DFT, which in a few left the potential's cell as it was.", "In our tests the cohesive energies of Th to Cm missed by up to 1 eV per atom.", "The density takes Pu's mass number as 244.", "A label such as K1 counts that element's sites, in the structure's order.", "Our list of phases has no other structure of this formula, so none was compared.", "A partly filled 5f shell has several states in r²SCAN, and a calculation can end in one that is up to 0.1 eV per atom above the lowest, with another gap and another ranking of the magnetic orders.", "The moments on plutonium are the spins alone, without the orbital moment, which opposes the spin and is usually as large or larger. The real moments on plutonium, and their order, may be quite different, or they may vanish. With five 5f electrons plutonium's real moment is about 1 μB at most, and with six it is zero, so a larger spin here doesn't mean a larger real moment.", "Plutonium has no stable isotope, so this crystal is radioactive.", "r²SCAN+rVV10 can choose the wrong magnetic order, or give one to a crystal that really has none."], "values": {"formation_energy_eV_per_atom": -1.426, "energy_above_hull_meV_per_atom": 39, "cohesive_energy_eV_per_atom": 4.09, "band_gap_eV": 0.27, "gap_is_direct": false, "least_direct_gap_eV": 0.39, "density_g_per_cm3": 4.49, "volume_Å3_per_atom": 26.34, "magnetic_order": "antiferromagnetic", "kind_of_order_is_decided_in_this_method": true, "net_moment_μB_per_formula_unit": 0.0, "formation_energy_with_spin_orbit_eV_per_atom": -1.428, "band_gap_with_spin_orbit_eV": 0.18, "dimensions_of_bonding": 3, "is_polar": false, "nearest_neighbours_Å": {"Pu–S": 2.7, "Sn–S": 2.84, "K–S": 3.14}, "neighbours": {"K1": "6 S (2 at 3.14 and 4 at 3.15 Å) [KS₆ octahedron, angles 79 to 101°]", "K2": "6 S (4 at 3.22 and 2 at 3.26 Å) [KS₆ octahedron, angles 79 to 101°]", "Pu": "6 S (2 at 2.70 and 4 at 2.77 Å) [PuS₆ octahedron, angles 84 to 96°]", "Sn": "6 S at 2.84 Å [SnS₆ octahedron, angles 82 to 98°]", "S1": "2 Pu at 2.77 Å, 1 Sn at 2.84 Å and 3 K (1 at 3.14 and 2 at 3.22 Å)", "S2": "1 Pu at 2.70 Å, 2 Sn at 2.84 Å and 3 K (2 at 3.15 and 1 at 3.26 Å)"}, "lowest_mixture_of_other_formulas": [{"formula": "KPuS2", "space_group": "R-3m", "share_of_atoms": 0.5, "formation_energy_eV_per_atom": -1.972, "structure_is_by_analogy": true}, {"formula": "K2SnS3", "space_group": "P-1", "share_of_atoms": 0.375, "formation_energy_eV_per_atom": -1.102, "structure_is_from": "the Materials Project"}, {"formula": "SnS", "space_group": "Pnma", "share_of_atoms": 0.125, "formation_energy_eV_per_atom": -0.522, "structure_is_from": "the Materials Project"}], "energy_above_that_mixture_meV_per_atom": 39}, "structure": {"cell": {"a": 7.19, "b": 4.1, "c": 7.513, "beta": 107.93}, "sites": [["K", "1a", 0, 0, 0], ["K", "1e", 0.5, 0.5, 0], ["Pu", "1f", 0, 0.5, 0.5], ["Sn", "1g", 0.5, 0, 0.5], ["S", "2m", 0.2263, 0, 0.703], ["S", "2n", 0.2506, 0.5, 0.2968]], "relaxed_in": "r²SCAN+rVV10", "before_relaxation": {"source": "a calculated one from the Alexandria database", "space_group": "P2/m", "cell": {"a": 7.269, "b": 4.129, "c": 7.606, "beta": 107.83}, "sites": [["K", "1a", 0, 0, 0], ["K", "1e", 0.5, 0.5, 0], ["Pu", "1f", 0, 0.5, 0.5], ["Sn", "1g", 0.5, 0, 0.5], ["S", "2m", 0.221, 0, 0.6984], ["S", "2n", 0.2473, 0.5, 0.2992]]}}, "notes_on_the_results": {"notes": ["Through its 6 S, Pu shares edges with 2 Pu and 4 Sn. Through its 6 S, Sn shares edges with 4 Pu and 2 Sn. That count leaves out K.", "The formation energy is relative to bcc K, distorted δ-Pu (not its usual form, antiferromagnetic in r²SCAN+rVV10, unlike the real metal), grey Sn and orthorhombic S₈.", "Its gap is called direct or indirect in the zone of the magnetic cell, which is twice as large as the crystal's primitive cell and folds its bands. r²SCAN puts the filled 5f levels of plutonium too high and the empty ones too low, so the real gap may be much wider than r²SCAN's.", "Spin–orbit coupling changes the gap by at most a third, and on average narrows the direct gaps by under a third of the least one, so the bands are taken not to be inverted by it.", "A run with spin–orbit coupling can settle in several states, so it was started both afresh and from the saved density of a run without the coupling. The start from the density gives the values with the coupling, since it ended 31 meV per Pu atom below the fresh start, which had a gap of 0.20 eV. These starts can't rule out a still lower state. Each run that read the density was on the DFT code, and its time includes a repeat of the run that saved it."]}, "run_times": {"relaxation_and_ground_state": ["The learned potential PET-OMat, first guess at the structure, which DFT may not use (8 atoms): 7 s on 4 vCPUs (AMD EPYC).", "r²SCAN+rVV10 single point (8 atoms, 48 k-points, spin-polarised): 70 s on 4 vCPUs (Intel Xeon).", "r²SCAN+rVV10 single point, 14 runs (spin-polarised): from 19 s (16 atoms, 120 k-points, light settings) to 2.2 min (16 atoms, 120 k-points) on 16 vCPUs (Intel Xeon), summing to 11 min.", "r²SCAN+rVV10 relaxation, 3 runs (spin-polarised): from 63 s (8 atoms, 100 k-points, 5 steps) to 1.9 min (16 atoms, 48 k-points, 5 steps) on 16 vCPUs (Intel Xeon), summing to 4.1 min.", "r²SCAN+rVV10 single point with band energies, 3 runs (16 atoms, spin-polarised): from 50 s (3×3×3 k-mesh, bands at 13 k-points) to 2.0 min (120 k-points, bands at 60 k-points) on 16 vCPUs (Intel Xeon), summing to 4.5 min.", "r²SCAN+rVV10+SOC single point with band energies, 2 runs (16 atoms, 3×3×3 k-mesh): 4.0 min (bands at 13 k-points) and 23 min (with a search for the band edges over many further k-points) on 16 vCPUs (Intel Xeon).", "r²SCAN+rVV10+SOC single point with band energies, 2 runs (16 atoms, 3×3×3 k-mesh): 11 min (bands at 13 k-points) and 61 min (with a search for the band edges over many further k-points) on 4 vCPUs (Intel Xeon).", "Together these used 17 vCPU-hours."]}}